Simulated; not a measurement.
{"material": "Pb(111) on Co-ended CoSi(111) (FeSi structure)", "family": "metal films on silicides and a germanide", "design": {"metal": "Pb(111)", "substrate": "CoSi(111):Co"}, "interface": "Pb(111) on Co-ended CoSi(111) (FeSi structure)", "metal_structure": "fcc", "model": "A clean film on a clean face, at 0 K. It is strained to a common cell with at least six of its atoms to a layer, and never to a smaller one or a multiple of that, even where the two lattices match, so it usually meets the face at many different sites. The work of adhesion is the work to part them, or twice the metal's surface energy if that is less. The contact angle follows from it by the Young–Dupré equation.", "method": "r²SCAN+rVV10 with PAW at 450 eV, in the DFT code. The learned potential PET-MAD searched for the face's reconstruction and the film's placing, and DFT relaxed the lowest that it found, with the ceramic's lower half held and the film's outer layers rigid. There is no dipole correction. Each material's crystal and surface energy, and an insulator's band edges, were calculated once beforehand, and aren't among this design's timed runs.", "check_against_measurements": {"summary": "No measurement of wetting was found for these crystals, so the values are unchecked. On insulating oxides and halides, the same method's changes were 0.73 J/m² off, against 0.84 for predicting none.", "properties": {}}, "warnings": ["This face's ending names its highest atoms, or an ionic crystal's highest cation, which needn't make up its whole outer plane."], "work_of_adhesion_J_per_m2": 0.93, "work_to_part_J_per_m2": 1.55, "work_to_part_before_sides_relax_J_per_m2": 2.02, "work_to_part_by_PET_MAD_J_per_m2": 1.27, "given_back_as_sides_relax_J_per_m2": {"film": 0.36, "ceramic": 0.11}, "contact_angle_degrees": 0, "metal_surface_energy_J_per_m2": 0.47, "ceramic_surface_energy_mean_of_both_faces_J_per_m2": 2.83, "first_layer_above_highest_ceramic_atom_angstrom": 1.82, "first_layer_to_nearest_ceramic_atom": {"Pb–Co": {"least_angstrom": 2.63, "mean_angstrom": 2.9, "film_atoms": 13, "film_atoms_near_the_least": 12, "near_means_within_angstrom": 0.35}, "Pb–Si": {"least_angstrom": 2.77, "mean_angstrom": 3.07, "film_atoms": 13, "film_atoms_near_the_least": 9, "near_means_within_angstrom": 0.35}}, "in_the_top_angstrom_of_a_cell_of_the_bare_face": "1 Co and 3 Si", "area_angstrom2": 132.7, "film_principal_strains": [-0.0201, -0.0201], "angle_as_laid_between_film_shortest_in_plane_bond_and_face_shortest_repeat_degrees": 13.9, "k_mesh": [3, 3, 1], "crystals": ["CoSi is indexed in P213, with a = 4.376 Å, as DFT relaxed it. It started from the Crystallography Open Database's entry 1010036, which PET-MAD relaxed first."], "structure_relaxed_by_PET_MAD": {"cell_angstrom": [[12.376, 0.0, 0.0], [-6.188, 10.718, 0.0], [0.0, 0.0, 31.811]], "elements": ["Co", "Co", "Co", "Co", "Si", "Si", "Si", "Si", "Si", "Si", "Si", "Si", "Si", "Si", "Si", "Si", "Co", "Co", "Co", "Co", "Co", "Co", "Co", "Co", "Co", "Co", "Co", "Co", "Si", "Si", "Si", "Si", "Co", "Co", "Co", "Co", "Si", "Si", "Si", "Si", "Si", "Si", "Si", "Si", "Si", "Si", "Si", "Si", "Co", "Co", "Co", "Co", "Co", "Co", "Co", "Co", "Co", "Co", "Co", "Co", "Si", "Si", "Si", "Si", "Co", "Co", "Co", "Co", "Si", "Si", "Si", "Si", "Si", "Si", "Si", "Si", "Si", "Si", "Si", "Si", "Co", "Co", "Co", "Co", "Co", "Co", "Co", "Co", "Co", "Co", "Co", "Co", "Si", "Si", "Si", "Si", "Co", "Co", "Co", "Co", "Si", "Si", "Si", "Si", "Si", "Si", "Si", "Si", "Si", "Si", "Si", "Si", "Co", "Co", "Co", "Co", "Co", "Co", "Co", "Co", "Co", "Co", "Co", "Co", "Si", "Si", "Si", "Si", "Pb", "Pb", "Pb", "Pb", "Pb", "Pb", "Pb", "Pb", "Pb", "Pb", "Pb", "Pb", "Pb", "Pb", "Pb", "Pb", "Pb", "Pb", "Pb", "Pb", "Pb", "Pb", "Pb", "Pb", "Pb", "Pb", "Pb", "Pb", "Pb", "Pb", "Pb", "Pb", "Pb", "Pb", "Pb", "Pb", "Pb", "Pb", "Pb", "Pb", "Pb", "Pb", "Pb", "Pb", "Pb", "Pb", "Pb", "Pb", "Pb", "Pb", "Pb", "Pb"], "positions_angstrom": [[-0.057, 7.141, 15.256], [3.128, 1.839, 15.25], [6.189, 7.149, 15.33], [9.312, 1.74, 15.253], [-2.49, 10.488, 14.617], [0.573, 5.058, 14.639], [3.68, 10.414, 14.469], [6.821, 5.083, 14.632], [-2.093, 7.701, 14.459], [1.016, 2.314, 14.631], [4.095, 7.653, 14.625], [7.221, 2.278, 14.634], [-4.715, 8.727, 14.628], [-1.596, 3.333, 14.632], [1.455, 8.677, 14.629], [4.626, 3.322, 14.478], [-0.684, 9.33, 13.846], [2.403, 3.963, 13.827], [5.517, 9.3, 13.846], [8.608, 3.94, 13.851], [2.213, 6.645, 13.871], [5.332, 1.29, 13.832], [8.396, 6.659, 13.857], [11.516, 1.298, 13.844], [-1.543, 5.46, 13.837], [1.571, 0.128, 13.843], [4.665, 5.48, 13.859], [7.744, 0.096, 13.855], [0.012, 7.136, 13.025], [3.086, 1.786, 13.018], [6.191, 7.147, 13.064], [9.285, 1.8, 13.022], [-3.098, 8.944, 12.751], [-0.002, 3.571, 12.757], [3.089, 8.917, 12.757], [6.201, 3.572, 12.753], [-2.523, 6.802, 12.082], [0.591, 1.45, 12.103], [3.677, 6.799, 12.113], [6.781, 1.444, 12.102], [-5.228, 9.494, 12.107], [-2.133, 4.123, 12.101], [0.958, 9.487, 12.107], [4.061, 4.141, 12.083], [-1.542, 10.507, 12.1], [1.542, 5.142, 12.1], [4.654, 10.489, 12.082], [7.743, 5.142, 12.112], [-0.657, 5.735, 11.317], [2.443, 0.376, 11.306], [5.538, 5.741, 11.323], [8.631, 0.372, 11.315], [-0.894, 8.417, 11.313], [2.2, 3.062, 11.311], [5.297, 8.41, 11.316], [8.388, 3.057, 11.308], [1.55, 7.281, 11.316], [4.645, 1.928, 11.309], [7.731, 7.283, 11.32], [10.835, 1.919, 11.318], [-3.094, 8.934, 10.475], [0.0, 3.574, 10.477], [3.095, 8.93, 10.477], [6.191, 3.576, 10.476], [0.0, 0.0, 10.261], [-3.094, 5.359, 10.261], [6.188, 0.0, 10.261], [3.094, 5.359, 10.261], [0.584, 8.613, 9.543], [3.678, 3.254, 9.543], [6.772, 8.613, 9.543], [9.866, 3.254, 9.543], [0.979, 5.906, 9.544], [4.073, 0.547, 9.544], [7.167, 5.906, 9.544], [10.262, 0.547, 9.544], [-1.563, 6.917, 9.543], [1.531, 1.558, 9.543], [4.626, 6.917, 9.543], [7.72, 1.558, 9.543], [-3.764, 7.546, 8.772], [-0.67, 2.187, 8.772], [2.424, 7.546, 8.772], [5.518, 2.187, 8.772], [-3.959, 10.205, 8.772], [-0.865, 4.846, 8.772], [2.23, 10.205, 8.772], [5.324, 4.846, 8.772], [-1.558, 9.044, 8.772], [1.536, 3.684, 8.772], [4.63, 9.044, 8.772], [7.724, 3.684, 8.772], [-6.188, 10.718, 8.02], [-3.094, 5.359, 8.02], [0.0, 10.718, 8.02], [3.095, 5.359, 8.02], [0.0, 7.145, 7.8], [3.094, 1.786, 7.8], [6.189, 7.145, 7.8], [9.283, 1.786, 7.8], [-2.543, 10.386, 6.868], [0.551, 5.026, 6.868], [3.645, 10.386, 6.868], [6.739, 5.026, 6.868], [-2.11, 7.728, 6.869], [0.984, 2.369, 6.869], [4.078, 7.728, 6.869], [7.172, 2.369, 6.869], [-4.628, 8.682, 6.868], [-1.534, 3.323, 6.868], [1.56, 8.682, 6.868], [4.654, 3.323, 6.868], [-0.607, 9.322, 6.369], [2.487, 3.963, 6.369], [5.581, 9.322, 6.369], [8.675, 3.963, 6.369], [2.189, 6.583, 6.369], [5.283, 1.224, 6.369], [8.377, 6.583, 6.369], [11.471, 1.224, 6.369], [-1.581, 5.532, 6.368], [1.513, 0.172, 6.368], [4.607, 5.532, 6.368], [7.701, 0.172, 6.368], [0.001, 7.145, 5.5], [3.095, 1.786, 5.5], [6.189, 7.145, 5.5], [9.283, 1.786, 5.5], [4.396, 8.06, 17.522], [7.773, 8.383, 17.522], [5.464, 11.153, 16.496], [2.93, 13.571, 17.69], [6.428, 5.224, 17.544], [11.13, 9.157, 16.93], [8.488, 11.805, 17.672], [6.25, 14.358, 17.654], [9.867, 5.795, 16.43], [1.922, 10.513, 16.911], [11.577, 12.684, 16.992], [15.563, 4.895, 16.298], [13.352, 6.892, 17.728], [4.744, 5.904, 20.373], [8.098, 6.604, 20.37], [5.818, 9.155, 20.411], [3.401, 11.555, 20.332], [0.987, 14.046, 20.56], [11.379, 7.505, 20.354], [9.136, 10.005, 20.537], [6.689, 12.45, 20.491], [10.527, 4.214, 20.485], [14.744, 8.354, 20.532], [12.416, 10.804, 20.495], [10.076, 13.32, 20.278], [13.853, 5.001, 20.487], [5.252, 3.961, 23.45], [8.584, 4.786, 23.45], [6.204, 7.259, 23.45], [3.824, 9.733, 23.45], [1.444, 12.206, 23.45], [11.916, 5.61, 23.45], [9.536, 8.084, 23.45], [7.156, 10.557, 23.45], [4.776, 13.03, 23.45], [15.248, 6.435, 23.45], [12.868, 8.908, 23.45], [10.488, 11.382, 23.45], [8.108, 13.855, 23.45], [4.3, 7.809, 26.311], [7.632, 8.633, 26.311], [5.252, 11.107, 26.311], [2.872, 13.58, 26.311], [6.68, 5.335, 26.311], [10.964, 9.458, 26.311], [8.584, 11.931, 26.311], [6.204, 14.405, 26.311], [10.012, 6.16, 26.311], [1.92, 10.282, 26.311], [11.916, 12.756, 26.311], [15.724, 4.511, 26.311], [13.344, 6.984, 26.311]]}, "structure_relaxed_by_DFT": {"cell_angstrom": [[12.376, 0.0, 0.0], [-6.188, 10.718, 0.0], [0.0, 0.0, 31.811]], "elements": ["Co", "Co", "Co", "Co", "Si", "Si", "Si", "Si", "Si", "Si", "Si", "Si", "Si", "Si", "Si", "Si", "Co", "Co", "Co", "Co", "Co", "Co", "Co", "Co", "Co", "Co", "Co", "Co", "Si", "Si", "Si", "Si", "Co", "Co", "Co", "Co", "Si", "Si", "Si", "Si", "Si", "Si", "Si", "Si", "Si", "Si", "Si", "Si", "Co", "Co", "Co", "Co", "Co", "Co", "Co", "Co", "Co", "Co", "Co", "Co", "Si", "Si", "Si", "Si", "Co", "Co", "Co", "Co", "Si", "Si", "Si", "Si", "Si", "Si", "Si", "Si", "Si", "Si", "Si", "Si", "Co", "Co", "Co", "Co", "Co", "Co", "Co", "Co", "Co", "Co", "Co", "Co", "Si", "Si", "Si", "Si", "Co", "Co", "Co", "Co", "Si", "Si", "Si", "Si", "Si", "Si", "Si", "Si", "Si", "Si", "Si", "Si", "Co", "Co", "Co", "Co", "Co", "Co", "Co", "Co", "Co", "Co", "Co", "Co", "Si", "Si", "Si", "Si", "Pb", "Pb", "Pb", "Pb", "Pb", "Pb", "Pb", "Pb", "Pb", "Pb", "Pb", "Pb", "Pb", "Pb", "Pb", "Pb", "Pb", "Pb", "Pb", "Pb", "Pb", "Pb", "Pb", "Pb", "Pb", "Pb", "Pb", "Pb", "Pb", "Pb", "Pb", "Pb", "Pb", "Pb", "Pb", "Pb", "Pb", "Pb", "Pb", "Pb", "Pb", "Pb", "Pb", "Pb", "Pb", "Pb", "Pb", "Pb", "Pb", "Pb", "Pb", "Pb"], "positions_angstrom": [[-0.072, 7.147, 15.258], [3.139, 1.844, 15.252], [6.188, 7.147, 15.34], [9.314, 1.731, 15.257], [-2.482, 10.489, 14.63], [0.564, 5.073, 14.624], [3.661, 10.414, 14.458], [6.819, 5.091, 14.606], [-2.085, 7.717, 14.44], [1.026, 2.311, 14.628], [4.098, 7.642, 14.596], [7.22, 2.273, 14.644], [-4.726, 8.727, 14.601], [-1.598, 3.325, 14.62], [1.446, 8.683, 14.636], [4.629, 3.309, 14.456], [-0.672, 9.333, 13.835], [2.406, 3.96, 13.846], [5.515, 9.293, 13.865], [8.605, 3.926, 13.865], [2.196, 6.654, 13.878], [5.326, 1.281, 13.825], [8.387, 6.664, 13.875], [11.512, 1.295, 13.861], [-1.545, 5.469, 13.842], [1.586, 0.136, 13.848], [4.669, 5.487, 13.874], [7.735, 0.11, 13.848], [0.01, 7.141, 13.014], [3.091, 1.784, 13.008], [6.19, 7.148, 13.051], [9.281, 1.795, 13.015], [-3.098, 8.949, 12.748], [-0.003, 3.572, 12.762], [3.084, 8.92, 12.754], [6.203, 3.572, 12.752], [-2.53, 6.799, 12.072], [0.586, 1.448, 12.098], [3.669, 6.797, 12.104], [6.779, 1.442, 12.087], [-5.231, 9.502, 12.099], [-2.134, 4.128, 12.094], [0.955, 9.492, 12.091], [4.058, 4.15, 12.074], [-1.54, 10.508, 12.084], [1.545, 5.142, 12.096], [4.66, 10.489, 12.076], [7.75, 5.14, 12.105], [-0.651, 5.73, 11.312], [2.446, 0.374, 11.306], [5.542, 5.741, 11.321], [8.64, 0.368, 11.309], [-0.905, 8.412, 11.307], [2.194, 3.06, 11.31], [5.292, 8.407, 11.317], [8.383, 3.055, 11.31], [1.549, 7.289, 11.312], [4.647, 1.942, 11.304], [7.729, 7.29, 11.319], [10.834, 1.929, 11.316], [-3.096, 8.932, 10.48], [-0.0, 3.572, 10.486], [3.095, 8.929, 10.482], [6.19, 3.576, 10.481], [0.0, 0.0, 10.261], [-3.094, 5.359, 10.261], [6.188, 0.0, 10.261], [3.094, 5.359, 10.261], [0.584, 8.613, 9.543], [3.678, 3.254, 9.543], [6.772, 8.613, 9.543], [9.866, 3.254, 9.543], [0.979, 5.906, 9.544], [4.073, 0.547, 9.544], [7.167, 5.906, 9.544], [10.262, 0.547, 9.544], [-1.563, 6.917, 9.543], [1.531, 1.558, 9.543], [4.626, 6.917, 9.543], [7.72, 1.558, 9.543], [-3.764, 7.546, 8.772], [-0.67, 2.187, 8.772], [2.424, 7.546, 8.772], [5.518, 2.187, 8.772], [-3.959, 10.205, 8.772], [-0.865, 4.846, 8.772], [2.23, 10.205, 8.772], [5.324, 4.846, 8.772], [-1.558, 9.044, 8.772], [1.536, 3.684, 8.772], [4.63, 9.044, 8.772], [7.724, 3.684, 8.772], [-6.188, 10.718, 8.02], [-3.094, 5.359, 8.02], [0.0, 10.718, 8.02], [3.095, 5.359, 8.02], [0.0, 7.145, 7.8], [3.094, 1.786, 7.8], [6.189, 7.145, 7.8], [9.283, 1.786, 7.8], [-2.543, 10.386, 6.868], [0.551, 5.026, 6.868], [3.645, 10.386, 6.868], [6.739, 5.026, 6.868], [-2.11, 7.728, 6.869], [0.984, 2.369, 6.869], [4.078, 7.728, 6.869], [7.172, 2.369, 6.869], [-4.628, 8.682, 6.868], [-1.534, 3.323, 6.868], [1.56, 8.682, 6.868], [4.654, 3.323, 6.868], [-0.607, 9.322, 6.369], [2.487, 3.963, 6.369], [5.581, 9.322, 6.369], [8.675, 3.963, 6.369], [2.189, 6.583, 6.369], [5.283, 1.224, 6.369], [8.377, 6.583, 6.369], [11.471, 1.224, 6.369], [-1.581, 5.532, 6.368], [1.513, 0.172, 6.368], [4.607, 5.532, 6.368], [7.701, 0.172, 6.368], [0.001, 7.145, 5.5], [3.095, 1.786, 5.5], [6.189, 7.145, 5.5], [9.283, 1.786, 5.5], [4.414, 8.112, 17.451], [7.798, 8.345, 17.462], [5.444, 11.162, 16.491], [2.868, 13.643, 17.622], [6.358, 5.224, 17.489], [11.13, 9.118, 16.978], [8.432, 11.783, 17.601], [6.218, 14.374, 17.626], [9.828, 5.791, 16.381], [1.934, 10.536, 16.959], [11.546, 12.678, 17.019], [15.567, 4.869, 16.295], [13.432, 6.888, 17.648], [4.777, 5.886, 20.338], [8.117, 6.662, 20.309], [5.772, 9.146, 20.354], [3.341, 11.579, 20.334], [0.99, 14.09, 20.492], [11.43, 7.565, 20.366], [9.088, 10.009, 20.48], [6.646, 12.461, 20.442], [10.536, 4.257, 20.427], [14.767, 8.342, 20.475], [12.41, 10.817, 20.514], [10.08, 13.273, 20.312], [13.866, 4.976, 20.429], [5.257, 3.951, 23.35], [8.589, 4.775, 23.35], [6.209, 7.249, 23.35], [3.828, 9.722, 23.35], [1.448, 12.196, 23.35], [11.921, 5.6, 23.35], [9.541, 8.073, 23.35], [7.161, 10.547, 23.35], [4.78, 13.02, 23.35], [15.253, 6.424, 23.35], [12.873, 8.898, 23.35], [10.493, 11.371, 23.35], [8.113, 13.844, 23.35], [4.305, 7.798, 26.21], [7.637, 8.623, 26.21], [5.257, 11.096, 26.21], [2.876, 13.57, 26.21], [6.685, 5.325, 26.21], [10.969, 9.447, 26.21], [8.589, 11.921, 26.21], [6.209, 14.394, 26.21], [10.017, 6.149, 26.21], [1.924, 10.272, 26.21], [11.921, 12.745, 26.21], [15.729, 4.5, 26.21], [13.349, 6.974, 26.21]]}, "work_of_adhesion_is_capped": "The calculated work to part is larger than the metal's own work of cohesion, so the work of adhesion is the latter. The work to part is the interface's, and a margin of under about 0.1 J/m² doesn't settle which would break first.", "notes_on_the_results": {"warnings": ["The ceramic's top, from which the height is taken, is at its highest Co, and 0.22 Å above the bare face's. Of the atoms in its outer 1 Å, 4 of 4 Co have risen by 0.13 to 0.22 Å and 3 of 12 Si have sunk by 0.17 to 0.18 Å. The rest have kept their heights within 0.1 Å.", "In every placing that PET-MAD tried, some atom left its layer, so this interface is not abrupt."]}, "run_times": ["search of a film's placings with PET-MAD (180 atoms): 143 s on 16 vCPUs (AMD EPYC).", "r²SCAN+rVV10 relaxation of a slab (180 atoms): 317 s on 60 vCPUs (AMD EPYC).", "r²SCAN+rVV10 relaxation of a slab, 4 runs (52 to 128 atoms): 130 to 577 s each on 16 vCPUs (AMD EPYC, Intel Xeon)."]}